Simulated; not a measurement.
{"material": "amorphous SiO₂/largely crystalline HfO₂ with an oxide layer of 75% Sr and 25% Sc", "family": "dipole layers between amorphous silica and largely crystalline hafnia", "design": {"dopant": "Sc", "codopant": "Sr", "share": 75}, "added_cations_1e14_per_cm2": {"Sc": 1.81, "Sr": 5.44}, "method": "Learned potentials made this structure. NEP89 quenched the two films, and PET-MAD relaxed them, and then, with every mass set to 25 u, melted the middle of the stack at 5000 K, held it at 3200 K for 4.5 ps, cooled it to 1400 K in 9 ps and then to 100 K, and relaxed it. r²SCAN at 500 eV (PAW, Γ point, dipole correction) then relaxed it for up to 12 steps, towards 0.12 eV/Å. Atoms tagged 0 stayed where the potentials put them, and those tagged 2 moved as one body. The undoped stacks' and crystalline oxides' values were calculated beforehand in the DFT code, with the same PAW files. A threshold shift is the vacuum step of a blank, which is the same stack with a layer of HfO₂, less this stack's.", "check_against_measurements": "This method missed its check: for six elements, differences between mean shifts were 0.32 V off, where 0.25 was allowed and predicting no change gives 0.44. That supports a large change's direction, and not its size. The other quantities are unchecked. Measured with Sc alone, in other stacks: −0.05 V for a whole film of its oxide, with fixed charge taken out (Adachi et al., ECS Transactions 11(4), 157, 2007). Measured with Sr alone, in other stacks: the most negative of five caps of unknown dose (Kirsch et al., Applied Physics Letters, 2008), whose shifts were 0.25 to 0.6 V in size (Sivasubramani et al., VLSI Symposium 2007).", "limits": "There is no silicon channel, gate metal or fixed charge, and the layer was put at the interface by hand. The potentials have no explicit long-range electrostatics. PET-MAD's energies favour large dipoles more than r²SCAN's do, so it probably exaggerates differences between layers. The slab's free faces can set its gap. The melt's height is fixed by an assumed volume for each oxide, which the added thickness mostly repeats.", "note": "This is one small glass. Its step scatters from glass to glass by 0.6 to 1.2 V, depending on the layer, so only the mean of many is a prediction. A state's shares are as the DFT code divides it among the atoms, and another division would give other shares.", "zero_of_the_shifts": "The blank only adds HfO₂ to HfO₂, which should shift nothing, yet its vacuum step lies 0.26 ± 0.05 V from that of the stack with no layer, for an unknown cause. So the zero of these shifts is unsure by about that much, and those from the blank were mostly more negative than the measured ones.", "threshold_shift_of_all_cells_V": {"mean": -0.955, "standard_error": 0.077, "cells": 127, "mean_from_the_stack_with_no_layer": -0.691}, "r2SCAN": {"vacuum_step_hafnia_less_silica_eV": -1.206, "slab_gap_eV": 3.802, "highest_filled_state_shares": {"Si": 0.04, "O": 0.94, "Hf": 0.0, "Sr": 0.01, "Sc": 0.0}, "lowest_empty_state_shares": {"Si": 0.0, "O": 0.39, "Hf": 0.57, "Sr": 0.0, "Sc": 0.03}, "threshold_shift_V": -0.635, "largest_force_left_eV_per_angstrom": 0.092, "dopants": {"Sc": {"effective_coordination_number": 4.59, "oxygen_bond_angstrom": 2.063, "share_of_its_oxygens_on_Si": 0.3, "share_of_its_oxygens_on_Hf": 0.7}, "Sr": {"effective_coordination_number": 4.44, "oxygen_bond_angstrom": 2.498, "share_of_its_oxygens_on_Si": 0.71, "share_of_its_oxygens_on_Hf": 0.42}}, "Si_O_Si_bridges": 39, "oxygens_on_one_Si": 18, "O_O_bonds": 0}, "structure_from_the_learned_potentials": {"cell_angstrom": [10.5, 10.5, 29.0], "elements": "Si O O O O Si Si O O O Si O Si O O Si Si O Si Si O O O O O O O Si O O Si O O O O O O O Si O Si Si O O Si O Si O O O O Si O O O O Si O O O Si O O Si O O Si O O Si Si Si O O O O Hf O O Hf Hf O O O O O Hf O O O O O Hf O O O Hf O O O O O O Hf O O Hf Hf Hf O O O O O Hf O O Hf Hf Hf O O Hf O O Hf O O O O Hf Hf O O Hf O Hf O Hf Hf O Hf Hf O O Sr O O Sr Sr O O O Sr O Sr Sc Sr O O Sc", "tags": "11111010010010001101010101001101001111001001101010010010000111100101101111211121121112111212112221221111212212122111111222222121212211222212222211111111111111111", "positions_angstrom": [[9.193, 0.511, 14.751], [6.016, 7.826, 12.21], [0.177, 8.573, 12.835], [9.162, 9.355, 14.944], [0.197, 1.039, 14.921], [1.683, 9.349, 5.882], [9.153, 6.804, 9.59], [3.358, 4.165, 8.478], [4.925, 0.256, 5.639], [8.004, 7.706, 10.256], [9.61, 0.079, 6.066], [5.833, 0.377, 8.106], [3.507, 1.837, 11.497], [0.012, 7.313, 8.758], [5.95, 8.423, 5.31], [5.747, 9.278, 8.376], [8.311, 2.902, 9.856], [2.004, 2.389, 12.037], [7.364, 8.308, 6.154], [7.68, 0.789, 12.15], [2.105, 6.207, 7.725], [0.426, 4.318, 12.443], [8.967, 1.576, 5.888], [8.168, 1.326, 15.637], [4.511, 8.769, 7.431], [5.647, 8.919, 9.945], [7.072, 8.589, 7.737], [4.584, 9.181, 5.836], [9.873, 3.418, 10.097], [3.434, 0.276, 11.913], [1.116, 0.447, 8.187], [6.386, 0.993, 12.956], [8.209, 4.13, 6.578], [3.106, 8.949, 5.159], [6.507, 7.351, 15.036], [2.907, 4.783, 13.236], [8.228, 1.716, 10.961], [7.718, 9.828, 11.441], [8.014, 2.541, 6.81], [8.266, 6.064, 8.479], [9.11, 4.866, 16.961], [0.682, 6.831, 7.353], [0.907, 7.991, 6.275], [8.277, 7.395, 13.119], [6.895, 8.548, 11.033], [1.533, 2.036, 8.172], [6.748, 6.96, 13.473], [8.243, 2.182, 8.382], [9.715, 5.937, 10.816], [2.145, 10.183, 7.194], [6.48, 2.259, 6.402], [9.59, 8.041, 13.851], [10.131, 0.107, 7.624], [10.202, 5.732, 6.697], [1.674, 3.088, 14.613], [7.892, 6.78, 5.985], [8.597, 5.654, 6.929], [3.987, 2.076, 7.212], [8.492, 9.428, 5.746], [6.161, 5.461, 13.206], [0.136, 4.618, 10.849], [3.661, 6.447, 9.857], [7.207, 3.991, 10.043], [5.31, 1.259, 6.843], [0.48, 10.253, 5.188], [3.588, 2.022, 9.866], [3.064, 2.584, 8.41], [1.319, 10.325, 9.655], [1.511, 4.941, 10.061], [2.675, 5.5, 9.045], [1.782, 3.65, 13.06], [1.434, 1.8, 15.636], [8.214, 9.122, 17.529], [2.362, 7.712, 18.138], [1.941, 9.299, 22.028], [5.312, 9.49, 18.977], [6.937, 2.633, 16.518], [6.18, 1.004, 17.512], [8.939, 9.299, 22.026], [2.59, 9.393, 16.85], [9.974, 8.228, 16.768], [3.691, 8.972, 23.84], [4.436, 5.416, 15.572], [9.884, 7.009, 15.077], [0.51, 2.602, 19.844], [1.937, 1.326, 21.826], [6.116, 5.877, 16.435], [10.221, 5.079, 20.132], [4.048, 5.395, 20.065], [5.44, 4.047, 22.026], [7.45, 7.958, 19.981], [8.941, 4.051, 22.029], [5.677, 1.001, 19.447], [1.393, 8.294, 15.792], [3.69, 1.28, 23.78], [0.189, 6.532, 23.791], [3.692, 10.411, 22.31], [7.88, 4.555, 15.872], [7.19, 6.53, 23.786], [1.941, 4.05, 22.024], [0.25, 10.043, 20.221], [2.613, 0.704, 15.667], [2.472, 10.297, 18.826], [5.483, 4.056, 19.589], [0.193, 3.721, 23.839], [6.958, 2.578, 19.854], [5.44, 7.826, 23.416], [0.189, 10.413, 22.311], [5.35, 7.613, 19.89], [7.189, 3.721, 23.841], [0.341, 9.96, 17.372], [0.189, 8.974, 23.839], [8.938, 1.327, 21.829], [4.301, 2.468, 19.455], [1.846, 8.582, 19.784], [3.64, 8.36, 20.546], [1.237, 2.303, 17.161], [9.026, 2.895, 19.883], [8.78, 6.432, 19.651], [8.939, 7.827, 23.417], [8.941, 6.578, 21.832], [3.692, 6.53, 23.788], [5.44, 2.575, 23.416], [5.438, 1.326, 21.83], [0.19, 1.28, 23.782], [0.771, 1.008, 18.688], [7.188, 8.972, 23.84], [7.255, 0.014, 20.297], [5.438, 6.574, 21.832], [0.196, 5.043, 16.82], [8.94, 2.575, 23.415], [1.939, 7.828, 23.42], [5.666, 7.136, 17.906], [7.18, 5.214, 20.197], [0.19, 5.165, 22.317], [5.441, 9.297, 22.024], [3.691, 5.164, 22.315], [7.191, 1.279, 23.787], [8.798, 9.62, 19.41], [7.191, 5.162, 22.314], [1.939, 6.578, 21.835], [1.94, 2.575, 23.412], [7.191, 10.413, 22.313], [3.69, 3.721, 23.84], [4.455, 9.289, 16.13], [4.623, 0.499, 14.273], [5.924, 4.185, 17.662], [10.146, 7.87, 19.046], [0.541, 0.26, 11.882], [1.824, 6.016, 15.249], [8.756, 3.634, 18.013], [4.503, 2.861, 12.253], [9.0, 0.748, 13.151], [3.099, 8.807, 10.37], [8.528, 6.299, 17.588], [1.758, 4.444, 18.911], [4.778, 4.183, 13.991], [5.318, 4.84, 10.847], [5.551, 2.762, 15.18], [9.19, 1.094, 18.874], [6.104, 9.212, 17.198]]}, "structure_after_r2SCAN": {"cell_angstrom": [10.5, 10.5, 29.0], "elements": "Si O O O O Si Si O O O Si O Si O O Si Si O Si Si O O O O O O O Si O O Si O O O O O O O Si O Si Si O O Si O Si O O O O Si O O O O Si O O O Si O O Si O O Si O O Si Si Si O O O O Hf O O Hf Hf O O O O O Hf O O O O O Hf O O O Hf O O O O O O Hf O O Hf Hf Hf O O O O O Hf O O Hf Hf Hf O O Hf O O Hf O O O O Hf Hf O O Hf O Hf O Hf Hf O Hf Hf O O Sr O O Sr Sr O O O Sr O Sr Sc Sr O O Sc", "tags": "11111010010010001101010101001101001111001001101010010010000111100101101111211121121112111212112221221111212212122111111222222121212211222212222211111111111111111", "positions_angstrom": [[9.189, 0.576, 14.686], [5.98, 7.818, 12.152], [0.159, 8.628, 12.738], [9.152, 9.417, 14.85], [0.201, 1.121, 14.774], [1.683, 9.349, 5.882], [9.145, 6.826, 9.58], [3.358, 4.165, 8.478], [4.925, 0.256, 5.639], [8.017, 7.768, 10.218], [9.61, 0.079, 6.066], [5.833, 0.377, 8.106], [3.493, 1.851, 11.47], [0.012, 7.313, 8.758], [5.95, 8.423, 5.31], [5.747, 9.278, 8.376], [8.304, 2.922, 9.836], [1.984, 2.444, 11.933], [7.364, 8.308, 6.154], [7.625, 0.834, 12.112], [2.105, 6.207, 7.725], [0.41, 4.345, 12.427], [8.967, 1.576, 5.888], [8.199, 1.387, 15.611], [4.511, 8.769, 7.431], [5.627, 8.918, 9.936], [7.072, 8.589, 7.737], [4.584, 9.181, 5.836], [9.86, 3.439, 10.086], [3.404, 0.307, 11.929], [1.116, 0.447, 8.187], [6.328, 1.067, 12.9], [8.209, 4.13, 6.578], [3.106, 8.949, 5.159], [6.487, 7.417, 14.952], [2.903, 4.859, 13.116], [8.207, 1.728, 10.918], [7.656, 9.86, 11.436], [8.014, 2.541, 6.81], [8.266, 6.064, 8.479], [9.047, 4.935, 16.822], [0.682, 6.831, 7.353], [0.907, 7.991, 6.275], [8.251, 7.464, 13.028], [6.88, 8.564, 11.007], [1.533, 2.036, 8.172], [6.74, 6.986, 13.409], [8.243, 2.182, 8.382], [9.69, 5.959, 10.814], [2.145, 10.183, 7.194], [6.48, 2.259, 6.402], [9.569, 8.107, 13.756], [10.131, 0.107, 7.624], [10.202, 5.732, 6.697], [1.764, 3.122, 14.527], [7.892, 6.78, 5.985], [8.597, 5.654, 6.929], [3.987, 2.076, 7.212], [8.492, 9.428, 5.746], [6.185, 5.475, 13.157], [0.116, 4.643, 10.836], [3.656, 6.45, 9.859], [7.208, 4.019, 10.003], [5.31, 1.259, 6.843], [0.48, 10.253, 5.188], [3.611, 2.001, 9.842], [3.064, 2.584, 8.41], [1.322, 10.325, 9.651], [1.491, 4.956, 10.045], [2.675, 5.5, 9.045], [1.805, 3.698, 12.974], [1.422, 1.857, 15.545], [8.141, 9.183, 17.404], [2.292, 7.765, 18.068], [1.828, 9.396, 21.884], [5.182, 9.552, 18.832], [6.929, 2.683, 16.463], [6.101, 1.033, 17.368], [8.827, 9.396, 21.882], [2.55, 9.431, 16.774], [9.927, 8.289, 16.672], [3.578, 9.069, 23.697], [4.408, 5.471, 15.469], [9.841, 7.068, 14.974], [0.403, 2.684, 19.716], [1.824, 1.423, 21.682], [6.085, 5.933, 16.341], [10.117, 5.172, 20.002], [3.95, 5.473, 19.924], [5.327, 4.144, 21.882], [7.339, 8.032, 19.849], [8.828, 4.148, 21.886], [5.562, 1.061, 19.285], [1.356, 8.343, 15.702], [3.577, 1.377, 23.637], [0.076, 6.629, 23.647], [3.579, 10.508, 22.166], [7.837, 4.612, 15.728], [7.078, 6.628, 23.642], [1.828, 4.147, 21.881], [0.134, 10.121, 20.092], [2.58, 0.748, 15.644], [2.37, 10.364, 18.73], [5.383, 4.124, 19.455], [0.08, 3.818, 23.696], [6.853, 2.639, 19.678], [5.327, 7.923, 23.272], [0.076, 10.51, 22.167], [5.227, 7.698, 19.756], [7.076, 3.818, 23.698], [0.271, 10.028, 17.247], [0.076, 9.071, 23.696], [8.825, 1.424, 21.686], [4.202, 2.546, 19.285], [1.742, 8.655, 19.691], [3.535, 8.445, 20.457], [1.142, 2.38, 17.045], [8.925, 2.971, 19.767], [8.666, 6.513, 19.515], [8.827, 7.924, 23.273], [8.828, 6.675, 21.688], [3.579, 6.627, 23.644], [5.327, 2.672, 23.272], [5.325, 1.423, 21.686], [0.077, 1.377, 23.639], [0.667, 1.079, 18.568], [7.076, 9.069, 23.697], [7.135, 0.091, 20.152], [5.325, 6.671, 21.689], [0.134, 5.132, 16.712], [8.827, 2.672, 23.272], [1.826, 7.925, 23.276], [5.598, 7.201, 17.786], [7.092, 5.271, 20.061], [0.078, 5.262, 22.173], [5.328, 9.394, 21.88], [3.578, 5.261, 22.171], [7.078, 1.376, 23.643], [8.687, 9.698, 19.283], [7.078, 5.259, 22.171], [1.826, 6.675, 21.692], [1.828, 2.672, 23.268], [7.079, 10.51, 22.169], [3.577, 3.818, 23.696], [4.391, 9.305, 16.002], [4.589, 0.596, 14.256], [5.888, 4.253, 17.544], [10.046, 7.944, 18.921], [0.472, 0.347, 11.824], [1.758, 6.077, 15.103], [8.684, 3.702, 17.872], [4.468, 2.887, 12.232], [8.939, 0.805, 13.104], [3.071, 8.797, 10.438], [8.431, 6.354, 17.452], [1.665, 4.532, 18.781], [4.764, 4.216, 13.928], [5.322, 4.868, 10.804], [5.559, 2.818, 15.116], [9.09, 1.172, 18.747], [6.035, 9.246, 17.076]]}, "run_times": ["melt and quench of 2 cells with the learned potential PET-MAD, 64 runs (161 atoms): 1,983 to 5,101 s each on 4 vCPUs (AMD EPYC, Intel Xeon).", "r²SCAN relaxation, 127 runs (161 atoms): 94 to 748 s each on 16 vCPUs (AMD EPYC, Intel Xeon).", "HSE06 single point, 4 runs (161 atoms): 388 to 964 s each on 16 vCPUs (AMD EPYC, Intel Xeon)."]}